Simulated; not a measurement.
{"formula": "InGa3As4", "space_group": "P-43m", "property": "a calculation that gave no result", "of": {"calculation": "a search for hops corrected by DFT", "settings": {"ion": "As", "by": "interstitial", "charge": 0, "directions": 1}}, "method": {"name": "a search for hops corrected by DFT, for the crystal as relaxed in r²SCAN+rVV10", "program": "UPET 0.3.1, and the DFT code"}, "caution": "The crystal's structure or ground state is in some doubt; see the notes after the results.", "structure": {"cell": {"a": 5.757}, "sites": [["In", "1a", 0, 0, 0], ["Ga", "3c", 0, 0.5, 0.5], ["As", "4e", 0.2596, 0.2596, 0.2596]], "relaxed_in": "r²SCAN+rVV10", "starting_structure": "an ordered model of a disordered alloy, made by putting other elements into a structure from the Materials Project or the Crystallography Open Database and relaxing it with the learned potential PET-OMat"}, "ground_state": {"method": "r²SCAN+rVV10", "program": "dft", "energy_above_hull_meV_per_atom": 20, "magnetic_order": "none"}, "notes_on_the_results": {"notes": ["No barrier is given for interstitial As in a neutral cell, since one candidate hop's saddle wasn't reached or wasn't sought, and the learned potential's rough energy halfway along it leaves open that this hop gives a lower path. The search ran in the learned potential PET-MAD, in a supercell of 64 atoms that repeats every 11.5 Å, with the crystal's lattice held. The supercell is neutral, but its interstitial may pass charge to the crystal's bands, and a real one may be charged. As the potential relaxes it in this supercell, without DFT, the interstitial can rest in several forms. Form A is at (0.20, 0.39, 0.61), with 1 Ga at 2.30 Å and 2 As at 2.41 Å (1 atom of Ga has moved 1.0 Å). Form B, which is 0.22 eV higher, is a pair of As atoms 2.38 Å apart that share one As site. Form C, which is 0.76 eV higher, is a pair of As atoms 2.38 Å apart that share one As site. Energies are counted from the interstitial's lowest form, and the potential's values, in the same supercell, are in brackets. Those, and the lengths of the hops, come from structures that the potential relaxed and DFT didn't. The interstitial's hops calculated in r²SCAN+rVV10 are one from form A to form B, in which 2 atoms move together, by 1.80 and 1.30 Å, with its saddle at 0.41 eV (0.67); one from form A to form B, in which 2 atoms move together, by 2.21 and 1.30 Å, at 0.65 eV (0.82). For the lowest interstitial, DFT's energy is that of a structure which the potential relaxed and DFT didn't. The potential's own energies, on structures that it relaxed and DFT didn't, give 0.82 eV in this supercell. Taken as they stand, DFT's give a path in all three directions at 0.65 eV. That figure fails a check, so it may be far off, and doesn't count as a value. For such a defect a potential can be much farther from DFT than for a simple ion in a salt. In the supercell the potential has 0.82 eV for the saddle that limits its own easiest path, and on the same structures, with no atom moved, a second potential, PET-OMat, has 0.65 eV.", "The remaining notes are on the crystal's structure and ground state.", "At its size, the gap in r²SCAN+rVV10 is typically 20 to 40% too narrow, by our tests, and can be under half the real one."]}, "run_times": {"this_calculation": ["The learned potential PET-MAD, relaxations and nudged elastic bands for an interstitial's hops (65 atoms, at least 16 paths, minima and saddles relaxed again with 257 atoms): 39 min on 16 vCPUs (Intel Xeon).", "The learned potential PET-MAD, finite-difference Hessian to precondition DFT's steps, 3 runs (65 atoms): 47 to 62 s each on 4 vCPUs (AMD EPYC), summing to 2.6 min.", "r²SCAN+rVV10 single point, 5 runs (65 atoms, 4 k-points, spin-polarised): 38 to 50 s each on 16 vCPUs (AMD EPYC), summing to 3.6 min.", "Together these used 12 vCPU-hours."]}}